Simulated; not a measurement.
{"formula": "WCo2RuP4", "space_group": "P-6m2", "property": "orbital make-up of the electronic states", "method": {"name": "r²SCAN, with Löwdin's projections of the states", "program": "our DFT code", "known_error": "In our tests on 61 crystals, our DFT code and VASP agreed within 0.05 eV on a centre and 1 point on a share nine times in ten, but another choice of orbitals often changes a share by 10 to 60% of itself, and typically moves a centre by 0.1 eV, or by 0.3 for an early metal's d and 0.7 for a metal's p."}, "notes": ["Our DFT code projects the states on free atoms' orbitals, made orthogonal by Löwdin's method, and our own script averages over energy, so counts and shares are approximate.", "A shell's centre is the mean energy of the middle 80% of its filled states, over all its element's atoms, and its marks are the means around their 10% and 90% points. Its count includes its share of the bonds, so a formally empty shell has one too.", "Energies are from the Fermi level, and states are counted down to −12 eV, or −17 for W 5d and P 3p. A shell may have gaps between its marks, so its centre is a mean and needn't be a level. Weight in a distant band can pull a mark far out, and the centre too.", "Densities of states are of both spins, and are converged to about 5%, except beside narrow peaks and in dips. Those at the Fermi level are averaged over about 0.1 eV, so beside a steep edge they take in its tail.", "The rest of the states lies in shells that aren't named, such as most elements' outer s, or in no orbital, as between the atoms. Most metals' empty p shells aren't projected on, so their neighbours' counts and shares take in part of that weight.", "These states are calculated without spin–orbit coupling, which would split W 5d.", "The remaining notes are on the crystal's structure and ground state.", "r²SCAN puts the magnetic metals Cr, Fe and Co too low in energy beside many of their compounds, so one that has been made can seem unstable, most of all where that element is among its competing phases."], "structure": {"cell": {"a": 3.332, "c": 10.761}, "sites": [["W", "1a", 0, 0, 0], ["Co", "2g", 0, 0, 0.2577], ["Ru", "1b", 0, 0, 0.5], ["P", "2h", "1/3", "2/3", 0.1444], ["P", "2i", "2/3", "1/3", 0.3648]], "relaxed_in": "r²SCAN", "starting_structure": "a calculated one from the Open Quantum Materials Database"}, "values": {"filled_shells": {"W 5d": {"electrons_per_atom": 5.2, "centre_eV": -3.72, "lower_mark_eV": -8.6, "upper_mark_eV": -1.2}, "Co 3d": {"electrons_per_atom": 8.0, "centre_eV": -2.43, "lower_mark_eV": -5.3, "upper_mark_eV": -0.9}, "Ru 4d": {"electrons_per_atom": 7.3, "centre_eV": -3.52, "lower_mark_eV": -6.7, "upper_mark_eV": -0.9}, "P 3p": {"electrons_per_atom": 3.5, "centre_eV": -5.27, "lower_mark_eV": -8.0, "upper_mark_eV": -2.4}}, "states_at_the_fermi_level_per_eV_per_atom": 0.4, "mean_states_per_eV_per_atom_in_ranges_from_the_fermi_level": {"−1.5 to 0 eV": 0.65, "−0.3 to 0 eV": 0.37, "0 to 0.3 eV": 0.41, "0 to 1.5 eV": 0.44}, "shares_at_the_fermi_level_percent": {"Co 3d": 39, "P 3p": 25, "Ru 4d": 23, "W 5d": 5, "the rest": 9}, "states_at_the_fermi_level_per_eV_per_atom_of_its_element": {"W 5d": 0.15, "Co 3d": 0.62, "Ru 4d": 0.72, "P 3p": 0.2}}, "ground_state": {"method": "r²SCAN", "program": "our DFT code", "energy_above_hull_meV_per_atom": 73, "magnetic_order": "none"}, "notes_on_the_results": {"notes": ["Within 1.5 eV of the Fermi level the density of states, per eV and atom and averaged over about 0.1 eV, is highest (1.51) at the lower end of that range. Within 1.5 eV of the Fermi level it is lowest (0.34) at −0.30 eV."]}, "run_times": {"this_property": ["Our DFT code, r²SCAN single point with density of states (8 atoms, 576 k-points, 3,174-point k-mesh for the density of states): 58 s on 4 vCPUs (AMD EPYC)."]}}